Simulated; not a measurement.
{"formula": "BaMg2Ti2O7", "space_group": "Imm2", "property": "relaxed structure and formation energy", "method": {"name": "r²SCAN", "program": "dft", "known_error": "On oxides and halides in our tests, it missed measured formation enthalpies by 0.07 eV per atom and volumes by 1% on average. Its competing phases and elements may have used any of our builds. Put on one zero, their energies agreed within 0.13 meV per atom in nine of ten, but about one magnetic run in fifty ended in another state."}, "notes": ["A learned potential took the relaxation's first steps, and DFT finished it. No distortion of lower symmetry was looked for, except any that an order of spins or orbitals brings, so the crystal may be unstable against one.", "The hull is built from a list of measured and predicted phases of these elements, in the same method. Most of those were relaxed by a learned potential and then loosely by DFT, which in a few left the potential's cell as it was.", "In our tests the cohesive energies of 22 transition metals missed by 0.4 eV per atom on average, and a compound carries its elements' errors in proportion.", "A label such as O1 counts that element's sites, in the structure's order.", "The formation energy is relative to bcc Ba, hcp Mg, ω-Ti (lower in r²SCAN than its usual form) and O₂ molecules.", "Our list of phases has no other structure of this formula, so none was compared.", "The gap in r²SCAN is typically 20 to 30% too narrow, by our tests."], "values": {"formation_energy_eV_per_atom": -3.238, "energy_above_hull_meV_per_atom": 28, "cohesive_energy_eV_per_atom": 6.13, "band_gap_eV": 2.69, "gap_is_direct": false, "least_direct_gap_eV": 3.36, "density_g_per_cm3": 4.75, "volume_Å3_per_atom": 11.48, "magnetic_order": "none", "dimensions_of_bonding": 3, "is_polar": true, "nearest_neighbours_Å": {"Ti–O": 1.8, "Mg–O": 2.02, "Ba–O": 2.79}, "neighbours": {"Ba": "12 O at 2.79 to 2.97 Å [BaO₁₂ cuboctahedron]", "Mg": "6 O at 2.02 to 2.16 Å [MgO₆ octahedron, angles 80 to 98°]", "Ti": "6 O (5 at 1.80 to 2.01 and 1 at 2.34 Å) [TiO₆ octahedron, uneven bonds, angles 82 to 98°]", "O1": "2 Ti at 1.94 Å (168° apart) and 4 Ba (2 at 2.79 and 2 at 2.97 Å)", "O2": "2 Ti at 2.01 Å, 1 Mg at 2.16 Å and 2 Ba at 2.81 and 2.97 Å", "O3": "1 Ti at 1.96 Å and 4 Mg (2 at 2.02, 1 at 2.07 and 1 at 2.11 Å)", "O4": "2 Ti at 1.80 and 2.34 Å, 1 Mg at 2.16 Å and 2 Ba at 2.84 Å"}, "shortest_distances_of_other_pairs_Å": {"Mg–Mg": 2.88, "Mg–Ti": 2.92, "Ba–Ti": 3.42, "Ti–Ti": 3.87, "Ba–Ba": 3.99}, "lowest_mixture_of_other_formulas": [{"formula": "BaTiO3", "space_group": "R3m", "share_of_atoms": 0.417, "formation_energy_eV_per_atom": -3.408, "structure_is_from": "the Materials Project"}, {"formula": "MgTiO3", "space_group": "R-3", "share_of_atoms": 0.417, "formation_energy_eV_per_atom": -3.241, "structure_is_from": "the Materials Project"}, {"formula": "MgO", "space_group": "Fm-3m", "share_of_atoms": 0.167, "formation_energy_eV_per_atom": -2.973, "structure_is_from": "the Materials Project"}], "energy_above_that_mixture_meV_per_atom": 28}, "structure": {"cell": {"a": 3.991, "b": 16.661, "c": 4.143}, "sites": [["Ba", "2a", 0, 0, 0], ["Mg", "4d", 0, 0.25, 0.4732], ["Ti", "4d", 0, 0.3839, 0.0185], ["O", "2b", 0, 0.5, 0.9703], ["O", "4d", 0, 0.1206, 0.473], ["O", "4d", 0, 0.2671, 0.9686], ["O", "4d", 0, 0.3793, 0.4537]], "relaxed_in": "r²SCAN", "before_relaxation": {"source": "a calculated one from the Alexandria database", "space_group": "Imm2", "cell": {"a": 4.021, "b": 16.793, "c": 4.245}, "sites": [["Ba", "2a", 0, 0, 0], ["Mg", "4d", 0, 0.2503, 0.4674], ["Ti", "4d", 0, 0.3843, 0.0183], ["O", "2b", 0, 0.5, 0.9634], ["O", "4d", 0, 0.1204, 0.4677], ["O", "4d", 0, 0.2674, 0.9609], ["O", "4d", 0, 0.3796, 0.4433]]}}, "notes_on_the_results": {"notes": ["Through its 12 O, Ba shares faces with 4 Ba and 8 Ti, and corners with 4 Ba and 8 Mg. Through its 6 O, Mg shares edges with 4 Mg and 4 Ti, and corners with 4 Ba and 4 Mg (Mg–O–Mg 164°). Through its 6 O, Ti shares faces with 4 Ba, edges with 4 Mg, and corners with 5 Ti (Ti–O–Ti 168 to 176°).", "No moments survive from a start with parallel spins.", "The band gap is indirect, from the zone-boundary point k = (0.5, 0, 0.5) to the zone-boundary point k = (0, 1, 0). The least direct gap lies at a point near k = (0.06, 0, 0). Here k is in the reciprocal axes of the conventional cell."]}, "run_times": {"relaxation_and_ground_state": ["The learned potential PET-MAD, first guess at the structure, which DFT may not use (12 atoms): 15 s on 4 vCPUs (AMD EPYC).", "r²SCAN single point, 2 runs (12 atoms): 13 s (64 k-points, spin-polarised) and 21 s (320 k-points) on 4 vCPUs (AMD EPYC).", "r²SCAN relaxation (12 atoms, 64 k-points, 6 steps): 19 s on 4 vCPUs (AMD EPYC).", "r²SCAN single point with band energies, 3 runs (12 atoms, 64 k-points): from 11 s (bands at 6 k-points) to 27 s (bands at 94 k-points) on 4 vCPUs (AMD EPYC), summing to 51 s.", "Together these used 7.9 vCPU-minutes."]}}